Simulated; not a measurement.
{"formula": "Y2RhAs", "space_group": "Amm2", "property": "relaxed structure and formation energy", "method": {"name": "r²SCAN", "program": "dft", "known_error": "On compounds other than oxides and halides in our tests, it missed measured formation enthalpies by 0.06 eV per atom and volumes by 1.6% on average. Its competing phases and elements may have used any of our builds. Put on one zero, their energies agreed within 0.13 meV per atom in nine of ten, but about one magnetic run in fifty ended in another state."}, "notes": ["A learned potential took the relaxation's first steps, and DFT finished it. No distortion of lower symmetry was looked for, except any that an order of spins or orbitals brings, so the crystal may be unstable against one.", "The hull is built from a list of measured and predicted phases of these elements, in the same method. Most of those were relaxed by a learned potential and then loosely by DFT, which in a few left the potential's cell as it was.", "In our tests the cohesive energies of 22 transition metals missed by 0.4 eV per atom on average, and a compound carries its elements' errors in proportion.", "A label such as Y1 counts that element's sites, in the structure's order.", "The formation energy is relative to hcp Y (ferromagnetic in r²SCAN, unlike the real metal; the moments lower that metal by about 40 meV per Y atom), fcc Rh and black As (not its usual form).", "Our list of phases has no other structure of this formula, so none was compared."], "caution": "Some of these results are doubtful; see the notes after them.", "structure": {"cell": {"a": 4.257, "b": 3.847, "c": 10.702}, "sites": [["Y", "2a", 0, 0, 0], ["Y", "2b", 0.5, 0, 0.278], ["Rh", "2a", 0, 0, 0.729], ["As", "2b", 0.5, 0, 0.559]], "relaxed_in": "r²SCAN", "before_relaxation": {"source": "a calculated one from the Alexandria database", "space_group": "Amm2", "cell": {"a": 4.286, "b": 3.858, "c": 10.73}, "sites": [["Y", "2a", 0, 0, 0], ["Y", "2b", 0.5, 0, 0.2787], ["Rh", "2a", 0, 0, 0.7271], ["As", "2b", 0.5, 0, 0.5593]]}}, "values": {"formation_energy_eV_per_atom": -1.24, "energy_above_hull_meV_per_atom": 105, "cohesive_energy_eV_per_atom": 5.38, "band_gap_eV": 0.0, "states_at_fermi_level_per_eV_per_atom": 0.12, "unenhanced_sommerfeld_coefficient_mJ_per_K2_per_mol_of_atoms": 0.29, "density_g_per_cm3": 6.74, "volume_Å3_per_atom": 21.91, "magnetic_order": "none", "dimensions_of_bonding": 3, "is_polar": true, "nearest_neighbours_Å": {"Rh–As": 2.8, "Y–Rh": 2.9}, "neighbours": {"Y1": "3 Rh (1 at 2.90 and 2 at 3.12 Å), 4 As at 2.94 Å and 6 Y (2 at 3.66 and 4 at 3.72 Å)", "Y2": "4 Rh at 2.92 Å, 3 As (1 at 3.01 and 2 at 3.03 Å) and 6 Y (2 at 3.66 and 4 at 3.72 Å)", "Rh": "2 As at 2.80 Å and 7 Y (1 at 2.90, 4 at 2.92 and 2 at 3.12 Å)", "As": "2 Rh at 2.80 Å and 7 Y (4 at 2.94, 1 at 3.01 and 2 at 3.03 Å)"}, "shortest_distances_of_other_pairs_Å": {"Rh–Rh": 3.85}, "lowest_mixture_of_other_formulas": [{"formula": "YAs", "space_group": "Fm-3m", "share_of_atoms": 0.5, "formation_energy_eV_per_atom": -1.816, "structure_is_from": "the Materials Project"}, {"formula": "YRh", "space_group": "Pm-3m", "share_of_atoms": 0.5, "formation_energy_eV_per_atom": -0.874, "structure_is_from": "the Materials Project"}], "energy_above_that_mixture_meV_per_atom": 105}, "notes_on_the_results": {"notes": ["The states at the Fermi level are averaged over about 0.1 eV. Its bands overlap so little that this average may be what gives it most of them, so they and the Sommerfeld coefficient are only rough.", "Through its 4 As, Y1 shares edges with 6 Y, and corners with 12 Y (Y–As–Y 78 to 155°). Through its 3 As, Y2 shares edges with 2 Y, and corners with 14 Y (Y–As–Y 78 to 141°). That count leaves out Rh.", "No lower state came from starting with parallel spins.", "It has no gap, as the valence and conduction bands overlap, by at least 0.13 eV.", "Its bands, in r²SCAN, touch or overlap only slightly, and that functional can close a real gap."]}, "run_times": {"relaxation_and_ground_state": ["The learned potential PET-MAD, first guess at the structure, which DFT may not use (4 atoms): 18 s on 4 vCPUs (AMD EPYC).", "r²SCAN single point, 4 runs (4 atoms): from 5 s (120 k-points, spin-polarised) to 28 s (420 k-points, spin-polarised, light settings) on 4 vCPUs, summing to 64 s.", "r²SCAN relaxation (4 atoms, 480 k-points, 6 steps): 33 s on 4 vCPUs (Intel Xeon).", "r²SCAN relaxation (4 atoms, 2,808 k-points, 6 steps): 16 s on 16 vCPUs (AMD EPYC).", "r²SCAN single point with band energies, 3 runs (4 atoms, 480 k-points): from 19 s (bands at 30 k-points) to 27 s (bands at 418 k-points) on 4 vCPUs (Intel Xeon), summing to 66 s.", "r²SCAN single point with band energies (4 atoms, 480 k-points, bands at 1,351 k-points): 9 s on 16 vCPUs (AMD EPYC).", "Together these used 19 vCPU-minutes."]}}